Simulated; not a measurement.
{"formula": "Rh2Se2BrCl", "space_group": "Cm", "property": "effective masses", "method": {"name": "r²SCAN+rVV10 without spin–orbit coupling or phonons, as the bare bands' conductivity masses, averaged over each edge's carriers at 300 K", "program": "The DFT code and BoltzTraP2 26.3.1", "known_error": "We have no test on the edges of a gap that may lie between d levels, whose masses depend strongly on the functional."}, "notes": ["The layers lie in the bc plane.", "A carrier's mass is the harmonic mean over directions.", "The distance to the next band is the least at one k-point, among the states within 0.1 eV of the edge.", "Coordinates of k are in the reciprocal axes of the conventional cell."], "caution": "Some of these results are doubtful; see the notes after them.", "structure": {"cell": {"a": 12.878, "b": 3.528, "c": 6.447, "beta": 117.49}, "sites": [["Rh", "2a", 0, 0, 0], ["Rh", "2a", 0.4966, 0, 0.4821], ["Se", "2a", 0.607, 0, 0.2663], ["Se", "2a", 0.8874, 0, 0.2153], ["Br", "2a", 0.1298, 0, 0.7895], ["Cl", "2a", 0.3807, 0, 0.7048]], "relaxed_in": "r²SCAN+rVV10", "starting_structure": "a calculated one from the Open Quantum Materials Database"}, "values": {"electron_mass_mₑ": 0.56, "electron_masses_by_direction_mₑ": {"at 9° from c": 0.33, "along b": 0.68, "at 9° from the normal to the bc plane": 1.3}, "electron_mass_within_layers_mₑ": 0.45, "electron_density_of_states_mass_mₑ": 1.0, "effective_density_of_conduction_states_at_300_K_per_cm3": 2.6e+19, "conduction_bottom_at": "zone-boundary point k = (1, 0, −0.5)", "distance_to_the_next_conduction_band_eV": 0.4, "hole_mass_mₑ": 1.4, "hole_masses_by_direction_mₑ": {"at 14° from a": 0.79, "along b": 1.8, "at 14° from the normal to the ab plane": 3.4}, "hole_mass_within_layers_mₑ": 1.5, "hole_density_of_states_mass_mₑ": 2.3, "effective_density_of_valence_states_at_300_K_per_cm3": 8.6e+19, "valence_top_at": "zone-boundary point k = (1, 0, −0.5)", "distance_to_the_next_valence_band_eV": 0.3}, "ground_state": {"method": "r²SCAN+rVV10", "program": "dft", "energy_above_hull_meV_per_atom": 10, "magnetic_order": "none"}, "notes_on_the_results": {"notes": ["The gap of these bands, 0.95 eV, is well under HSE06's with spin–orbit coupling, 1.78, but HSE06 can overstate the gaps of such compounds, so either may be the nearer.", "The remaining notes are on the crystal's structure and ground state.", "In our tests on compounds of Rh, Ir, Pd, Pt or Au with oxygen or a halogen, so narrow a gap in r²SCAN+rVV10 was typically 45 to 65% narrower than HSE06's, which may itself be too wide."]}, "run_times": {"this_property": ["r²SCAN+rVV10 single point with band energies, 2 runs (6 atoms, 80 k-points): 7 s (bands at 1 k-point) and 15 s (bands at 121 k-points) on 4 vCPUs (AMD EPYC).", "r²SCAN+rVV10 single point with band energies, 4 runs (6 atoms, 80 k-points): from 9 s (bands at 320 k-points) to 18 s (bands at 266 k-points) on 16 vCPUs, summing to 51 s.", "BoltzTraP2, band interpolation and Boltzmann transport (6 atoms, 4 bands, 641 irreducible k-points): 10 s on 4 vCPUs (Intel Xeon).", "Together these used 16 vCPU-minutes."]}}